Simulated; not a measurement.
{"formula": "C24H28I2N4Pd", "space_group": "P-1", "property": "electric field gradients and quadrupole couplings", "method": {"name": "r²SCAN+rVV10", "program": "dft", "known_error": "In our tests on 74 crystals, 83 quadrupole couplings of various elements lay typically 10% from the measured ones, and within 25% four times in five, though small ones can be far off."}, "notes": ["The gradients are for atoms at rest. Vzz is the tensor's principal value of largest size. A coupling is the size of eQVzz/h, for the isotope's tabulated quadrupole moment Q (Stone, IAEA, INDC(NDS)-0833, 2021). A site's number counts its element's sites in the structure's order.", "Spin–orbit coupling is left out, which can move the gradients at and beside I. In our tests it moved some heavy elements' by next to nothing, and Bi's in Bi₂Se₃ by over half.", "Our tests had no ²H, and no ¹⁴N in a molecule. Where water or a CH₃, NH₃ or NH₄ group turns, a measured coupling is an average, and can be far smaller.", "The remaining notes are on the crystal's structure and ground state.", "In a crystal of molecules, the gap in r²SCAN+rVV10 was typically 35 to 45% narrower than by G₀W₀ in our tests.", "With spin–orbit coupling a gap in r²SCAN+rVV10 is usually too narrow, so it needn't be nearer the real one than the gap without."], "values": {"sites": {"N1": {"Vzz_1e21_V_per_m2": -5.46, "asymmetry": 0.15, "isotope": "14N", "quadrupole_coupling_size_MHz": 2.7, "highest_NQR_line_MHz": 2.13}, "N2": {"Vzz_1e21_V_per_m2": -4.86, "asymmetry": 0.22, "isotope": "14N", "quadrupole_coupling_size_MHz": 2.4, "highest_NQR_line_MHz": 1.93}, "H1": {"Vzz_1e21_V_per_m2": 2.85, "asymmetry": 0.05, "isotope": "2H", "quadrupole_coupling_size_MHz": 0.197, "highest_NQR_line_MHz": 0.15}, "H2": {"Vzz_1e21_V_per_m2": 2.8, "asymmetry": 0.02, "isotope": "2H", "quadrupole_coupling_size_MHz": 0.194, "highest_NQR_line_MHz": 0.146}, "H3": {"Vzz_1e21_V_per_m2": 2.91, "asymmetry": 0.07, "isotope": "2H", "quadrupole_coupling_size_MHz": 0.201, "highest_NQR_line_MHz": 0.154}, "H4": {"Vzz_1e21_V_per_m2": 2.91, "asymmetry": 0.09, "isotope": "2H", "quadrupole_coupling_size_MHz": 0.201, "highest_NQR_line_MHz": 0.156}, "H5": {"Vzz_1e21_V_per_m2": 2.58, "asymmetry": 0.06, "isotope": "2H", "quadrupole_coupling_size_MHz": 0.178, "highest_NQR_line_MHz": 0.137}, "H6": {"Vzz_1e21_V_per_m2": 2.78, "asymmetry": 0.07, "isotope": "2H", "quadrupole_coupling_size_MHz": 0.192, "highest_NQR_line_MHz": 0.147}, "H7": {"Vzz_1e21_V_per_m2": 2.83, "asymmetry": 0.03, "isotope": "2H", "quadrupole_coupling_size_MHz": 0.196, "highest_NQR_line_MHz": 0.148}, "H8": {"Vzz_1e21_V_per_m2": 2.76, "asymmetry": 0.03, "isotope": "2H", "quadrupole_coupling_size_MHz": 0.191, "highest_NQR_line_MHz": 0.145}, "H9": {"Vzz_1e21_V_per_m2": 2.95, "asymmetry": 0.1, "isotope": "2H", "quadrupole_coupling_size_MHz": 0.204, "highest_NQR_line_MHz": 0.158}, "H10": {"Vzz_1e21_V_per_m2": 2.88, "asymmetry": 0.05, "isotope": "2H", "quadrupole_coupling_size_MHz": 0.199, "highest_NQR_line_MHz": 0.152}, "H11": {"Vzz_1e21_V_per_m2": 2.88, "asymmetry": 0.06, "isotope": "2H", "quadrupole_coupling_size_MHz": 0.199, "highest_NQR_line_MHz": 0.152}, "H12": {"Vzz_1e21_V_per_m2": 2.73, "asymmetry": 0.04, "isotope": "2H", "quadrupole_coupling_size_MHz": 0.189, "highest_NQR_line_MHz": 0.144}, "H13": {"Vzz_1e21_V_per_m2": 2.82, "asymmetry": 0.04, "isotope": "2H", "quadrupole_coupling_size_MHz": 0.195, "highest_NQR_line_MHz": 0.148}, "H14": {"Vzz_1e21_V_per_m2": 2.76, "asymmetry": 0.03, "isotope": "2H", "quadrupole_coupling_size_MHz": 0.19, "highest_NQR_line_MHz": 0.144}, "Pd": {"Vzz_1e21_V_per_m2": null}, "C1": {"Vzz_1e21_V_per_m2": 2.45, "asymmetry": 0.31}, "C2": {"Vzz_1e21_V_per_m2": -3.04, "asymmetry": 0.29}, "C3": {"Vzz_1e21_V_per_m2": 3.16, "asymmetry": 0.06}, "C4": {"Vzz_1e21_V_per_m2": -3.9, "asymmetry": 0.31}, "C5": {"Vzz_1e21_V_per_m2": -2.37, "asymmetry": 0.72}, "C6": {"Vzz_1e21_V_per_m2": 2.81, "asymmetry": 0.24}, "C7": {"Vzz_1e21_V_per_m2": 0.68, "asymmetry": 0.33}, "C8": {"Vzz_1e21_V_per_m2": -2.34, "asymmetry": 0.51}, "C9": {"Vzz_1e21_V_per_m2": 3.0, "asymmetry": 0.09}, "C10": {"Vzz_1e21_V_per_m2": 3.53, "asymmetry": 0.3}, "C11": {"Vzz_1e21_V_per_m2": 2.99, "asymmetry": 0.14}, "C12": {"Vzz_1e21_V_per_m2": 0.69, "asymmetry": 0.64}, "I": {"Vzz_1e21_V_per_m2": 56.5, "asymmetry": 0.07, "Vzz_axis": "towards a neighbouring Pd", "isotope": "127I", "quadrupole_coupling_size_MHz": 940, "highest_NQR_line_MHz": 282}}}, "structure": {"cell": {"a": 8.325, "b": 8.646, "c": 10.253, "alpha": 105.23, "beta": 91.63, "gamma": 116.7}, "sites": [["N", "2i", 0.0732, 0.3205, 0.8933], ["N", "2i", 0.2092, 0.4079, 0.1003], ["H", "2i", 0.0415, 0.8362, 0.5745], ["H", "2i", 0.0773, 0.4717, 0.3361], ["H", "2i", 0.1598, 0.3502, 0.652], ["H", "2i", 0.1777, 0.5867, 0.8646], ["H", "2i", 0.1935, 0.2603, 0.2297], ["H", "2i", 0.265, 0.9506, 0.1491], ["H", "2i", 0.2663, 0.5096, 0.4474], ["H", "2i", 0.2931, 0.6624, 0.354], ["H", "2i", 0.3591, 0.6968, 0.1265], ["H", "2i", 0.3518, 0.0775, 0.5884], ["H", "2i", 0.4653, 0.1364, 0.3746], ["H", "2i", 0.4463, 0.4039, 0.7561], ["H", "2i", 0.4814, 0.5435, 0.649], ["H", "2i", 0.4994, 0.3648, 0.1711], ["Pd", "1a", 0, 0, 0], ["C", "2i", 0.0226, 0.2439, 0.6452], ["C", "2i", 0.0408, 0.7901, 0.236], ["C", "2i", 0.0901, 0.8603, 0.4811], ["C", "2i", 0.0936, 0.2579, 0.9979], ["C", "2i", 0.1781, 0.5082, 0.9306], ["C", "2i", 0.216, 0.9279, 0.2427], ["C", "2i", 0.224, 0.519, 0.3492], ["C", "2i", 0.2642, 0.5627, 0.0607], ["C", "2i", 0.2652, 0.998, 0.489], ["C", "2i", 0.2713, 0.4032, 0.2342], ["C", "2i", 0.3276, 0.0316, 0.3698], ["C", "2i", 0.4734, 0.4585, 0.2507], ["I", "2i", 0.2614, 0.9818, 0.8669]], "relaxed_in": "r²SCAN+rVV10", "starting_structure": "a measured one from the Crystallography Open Database"}, "ground_state": {"method": "r²SCAN+rVV10", "program": "dft", "energy_above_hull_meV_per_atom": 166, "magnetic_order": "none"}, "notes_on_the_results": {"notes": ["In 10²¹ V/m², Vzz comes out as −14.9 (asymmetry 0.69) at Pd. That isn't given as a value, since it's what is left of large parts that cancel, on which our codes have disagreed.", "By Löwdin's projections, I's p orbital along the axis of Vzz holds 1.56 electrons, and the two across it 1.95 each on average. These counts move charge from anions to cations, so they compare only between sites with like neighbours, and to about 0.03 electron. In our tests such counts followed large changes of a gradient, but not always those of about 10%."]}, "run_times": {"this_property": ["r²SCAN+rVV10 single point with electric field gradients (59 atoms, 80 k-points): 42 s on 16 vCPUs (Intel Xeon).", "r²SCAN+rVV10 single point (59 atoms, 80 k-points): 52 s on 16 vCPUs (Intel Xeon).", "Together these used 25 vCPU-minutes."]}}